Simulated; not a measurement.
{"formula": "Zr3IrCu2", "space_group": "Cmmm", "property": "plasma frequency and Fermi velocity", "method": {"name": "r²SCAN", "program": "The DFT code and BoltzTraP2 26.3.1", "known_error": "In our tests on 28 metals, its plasma frequencies missed the measured ones by 13% in the median and were mostly too high, most of all in the magnets Fe and FeSn, at 1.7 and 2.6 times the measured."}, "notes": ["BoltzTraP2 interpolated the bands from 318 irreducible k-points. The sums over the Fermi surface are at 300 K, without spin–orbit coupling. The plasma frequency is Drude's, unscreened. All electrons are taken to have one mean free path λ, which isn't calculated. Correlations that make electrons heavier are left out."], "values": {"plasma_frequency_eV": 4.01, "rms_fermi_velocity_1e5_m_per_s": 3.59, "resistivity_times_mean_free_path_1e-16_ohm_m2": 12.3, "lowest_plasma_frequency_eV": 3.02, "highest_plasma_frequency_eV": 4.63, "resistivity_times_mean_free_path_along_best_axis_1e-16_ohm_m2": 9.76, "resistivity_times_mean_free_path_along_worst_axis_1e-16_ohm_m2": 19.6}, "structure": {"cell": {"a": 4.583, "b": 13.818, "c": 3.317}, "sites": [["Zr", "2a", 0, 0, 0], ["Zr", "4i", 0, 0.3363, 0], ["Ir", "2c", 0.5, 0, 0.5], ["Cu", "4j", 0, 0.1765, 0.5]], "relaxed_in": "r²SCAN", "starting_structure": "a calculated one from the Alexandria database"}, "ground_state": {"method": "r²SCAN", "program": "dft", "energy_above_hull_meV_per_atom": 67, "magnetic_order": "none"}, "notes_on_the_results": {"notes": ["The plasma frequency is 4.63 eV along c, 4.20 along a and 3.02 along b, with a root mean square of 4.01. On their own k-mesh, these sums have 0.83 states per eV and atom at the Fermi level.", "The resistivity times λ is 9.76 × 10⁻¹⁶ Ω m² along c, 11.0 along a and 19.6 along b, with a harmonic mean of 12.3."]}, "run_times": {"this_property": ["r²SCAN single point with band energies (6 atoms, 384 k-points, bands at 132 k-points): 14 s on 4 vCPUs (AMD EPYC).", "r²SCAN single point with band energies, 2 runs (6 atoms, 384 k-points): 8 s (bands at 318 k-points) and 9 s (bands at 320 k-points) on 16 vCPUs (AMD EPYC).", "BoltzTraP2, band interpolation and Boltzmann transport, 2 runs (6 atoms, 6 bands): 4 s (132 irreducible k-points) and 4 s (318 irreducible k-points) on 4 vCPUs (Intel Xeon).", "Together these used 6.0 vCPU-minutes."]}}